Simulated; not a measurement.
{"what": "The least recoil energy that knocks I off a surface, as in sputtering and in the ion step of plasma atomic layer etching", "surface": "bare Cu(111), then modified (added I: 3 in the cell, or 4.6 per nm²)", "kick": "It's given to the I atom, along the outward normal.", "series": "Other records change the material, its ending, the modifier, its coverage, the kicked atoms or the angle.", "method": "Born–Oppenheimer molecular dynamics in plane-wave PAW DFT, with r²SCAN in VASP, a cutoff of 400 eV and no dipole correction. It has a shifted 2×2 mesh, Gaussian smearing of 0.2 eV, whose free energy it follows, and the PAW files Cu and I.", "search": "The kicked atoms are given one common velocity, and the rest start still, at 0 K. Velocity Verlet moves them on VASP's forces, with no thermostat and a time step that keeps each move under about 0.1 Å. As bonds stretch, the electrons are solved again from spin-polarised starts, and a lower state is taken. A trial near the threshold then goes back to about where that state became the lower. The energy that it still gains is added to the outward motion of the kicked atoms and their ligands. A trial ends once the leading atom has turned back, or has come clear, with whatever it carries, by 2.5 Å more than the covalent radii's sum and at least 4 Å, or by 0.8 Å less once it's over the whole slab and pulled by under 0.2 eV/Å. One that does neither in 1.6 ps or 700 steps, or that nears the slab's next image, counts as not leaving. One that is clear counts as leaving if it has energy to spare. That is its kinetic energy along the normal, less the binding that remains and the numerical drift of the total energy, of which a hot molecule, or one with atoms that weren't kicked, is charged only its rise's share. The binding comes from the slab and the fragment calculated apart, each neutral and as it stands. Kicks are tried until one that takes it off and one that doesn't lie within 6%. That assumes that a stronger kick never does less, which can fail where the atom runs into others or can take them with it. Where that seemed likely, a weaker kick was tried too.", "limits": "This is one site and one direction, and counts only the first flight. What leaves is taken to be neutral, and the electrons stay in their lowest state that was found. Their total spin is free to change, which a real flight may be too quick for, and would then cost more. There are no vibrations, which would spread the threshold, and no spin–orbit coupling, which would lower it for a heavy open-shell atom. It isn't the ion energy at which sputtering begins, since an ion passes on only part of its energy, and that has to be turned outwards.", "check_against_measurements": "Three thresholds in r²SCAN were checked against electron-beam damage. A threshold's largest part is the energy to free an atom, which was checked by 24 elements' cohesive energies, without zero-point or spin–orbit terms. In r²SCAN those are a mean of 0.36 eV (6%) off, and the differences between elements 0.51 eV (25%), of which 94% have the right sign. The three thresholds meet the marks that were set beforehand, but those differences miss theirs, of 20%, so a comparison between elemental solids is rough. Its bonds to other elements weren't checked.", "slab": "Cu₆₀I₃, over 66 Å². The slab was cut from the bulk crystal, with 5 atomic layers. The lowest 2 are held at the bulk's places. The modified layer is the lowest, in r²SCAN+rVV10 in our DFT code, of those that learned potentials proposed after 9,350 trial structures. A plasma leaves a layer that is less ordered, and often thicker. Its lattice is r²SCAN+rVV10's, from our DFT code. Its free atoms were relaxed in r²SCAN in VASP, to a largest force of 0.04 eV/Å.", "threshold_in_r²SCAN": {"eV": 3.07, "between_eV": [2.931, 3.092], "found": "where the spare energy vanishes, by interpolation", "the_I_leaves_just_above_it_as": "I", "ratio_to_the_frozen_removal_energy": 1.08}, "the_kicked_atoms": {"about": "In r²SCAN, before the kick. Bonds are judged by distance, up to 1.25 times the covalent radii's sum, but none is counted between a compound's cations, and only one for an H on a non-metal. Bader's charges scatter by about 0.1 e between like atoms.", "kicked_mass_Da": 126.9, "depth_of_the_I_under_the_highest_atom_Å": 0.0, "bonds_to_the_rest_Å": {"I–Cu": [2.64, 2.67, 2.67]}, "Bader_charges_e": {"the_kicked_I": -0.29, "mean_of_the_atoms_that_hold_it": {"Cu": 0.07}}}, "frozen_removal_energy": {"about": "The energy to take the kicked atoms far away with every atom frozen, theirs and the slab's, as single points on the r²SCAN structure. The slab and the free atoms are each neutral, and each the lowest that a few starting spins led to. The other methods start from r²SCAN's electronic states, and only rVV10 has long-range dispersion. Nothing relaxes, so it's more than a desorption energy.", "eV": {"r²SCAN": 2.85, "r²SCAN+rVV10": 3.14, "PBEsol": 3.09, "RPBE": 2.15}, "the_methods": "agree that it costs energy", "spread_eV": 0.99, "spread_%_of_r²SCAN's": 34.9, "moments_in_r²SCAN_μB": {"free I": 1, "the slab that is left": 0.01}}, "trials_in_r²SCAN": [{"kick_eV": 2.931, "outcome": "I comes clear, but would fall back", "after_fs": 282, "steps_calculated": 52, "highest_rise_Å": 3.0, "kinetic_energy_along_the_normal_eV": 0.15, "binding_that_remains_eV": 0.37, "spare_eV": -0.14, "gained_by_changes_of_spin_state_eV": 0.01, "drift_of_the_total_energy_%_of_the_kick": -2.7}, {"kick_eV": 3.092, "outcome": "I leaves", "after_fs": 268, "steps_calculated": 50, "highest_rise_Å": 3.15, "kinetic_energy_along_the_normal_eV": 0.25, "binding_that_remains_eV": 0.32, "spare_eV": 0.02, "drift_of_the_total_energy_%_of_the_kick": -2.7}, {"kick_eV": 3.262, "outcome": "I leaves", "after_fs": 230, "steps_calculated": 44, "highest_rise_Å": 3.09, "kinetic_energy_along_the_normal_eV": 0.45, "binding_that_remains_eV": 0.33, "spare_eV": 0.2, "drift_of_the_total_energy_%_of_the_kick": -2.6}, {"kick_eV": 4.291, "outcome": "I leaves", "after_fs": 159, "steps_calculated": 36, "highest_rise_Å": 3.06, "kinetic_energy_along_the_normal_eV": 1.51, "binding_that_remains_eV": 0.35, "spare_eV": 1.24, "drift_of_the_total_energy_%_of_the_kick": -1.9}], "the_slowest_flight_that_left": {"about": "In r²SCAN, after the kick of 3.092 eV. The rise, the kinetic energy and the pull are along the normal, for the centre of mass of the kicked atoms with any ligands that hung on them, less any that have broken away. Their moment is that within the PAW spheres, which hold only part of it.", "columns": ["fs", "rise_Å", "kinetic_energy_eV", "the_cell's_potential_energy_eV", "pull_back_eV_per_Å", "moment_μB"], "rows": [[24.76, 0.52, 2.6, 0.46, 1.47, 0.0], [53.92, 1.05, 1.82, 1.15, 1.37, 0.0], [88.66, 1.57, 1.18, 1.77, 1.1, 0.0], [124.53, 2.0, 0.77, 2.17, 0.78, 0.0], [178.34, 2.51, 0.46, 2.47, 0.45, 0.0], [250.08, 3.04, 0.28, 2.56, 0.25, 0.0]], "hardest_pull_eV_per_Å": 1.51, "at_a_rise_of_Å": 0.7, "as_I_comes_clear": {"angle_from_the_normal_deg": 1, "kinetic_energy_of_its_sideways_motion_eV": 0.0, "kinetic_energy_of_the_slab_eV": 0.18, "largest_move_of_an_atom_of_the_slab_Å": 0.16}}, "least_energy_of_a_particle_that_could_give_the_kick": {"about": "By the kinematics of one elastic head-on collision, from the r²SCAN threshold. They hold only for one direct hit from behind the atom, as by an electron that has crossed a thin foil, and aren't thresholds for a plasma's ions.", "an_ion_eV": {"He": 25.9, "Ne": 6.49, "Ar": 4.22, "Kr": 3.21, "Xe": 3.07}, "an_electron_keV": 154.0}, "tests_of_the_method": {"The frozen removal energy in r²SCAN on a shifted 4×4 mesh": {"eV": 2.85, "difference_eV": 0.0, "difference_%": 0.0}}, "structure": {"about": "In Å, with atoms counted from 0.", "cell": [[8.721, 0.0, 0.0], [-4.36, 7.553, 0.0], [0.0, 0.0, 24.4]], "symbols": ["Cu", "Cu", "Cu", "Cu", "Cu", "Cu", "Cu", "Cu", "Cu", "Cu", "Cu", "Cu", "Cu", "Cu", "Cu", "Cu", "Cu", "Cu", "Cu", "Cu", "Cu", "Cu", "Cu", "Cu", "Cu", "Cu", "Cu", "Cu", "Cu", "Cu", "Cu", "Cu", "Cu", "Cu", "Cu", "Cu", "Cu", "Cu", "Cu", "Cu", "Cu", "Cu", "Cu", "Cu", "Cu", "Cu", "Cu", "Cu", "Cu", "Cu", "Cu", "Cu", "Cu", "Cu", "Cu", "Cu", "Cu", "Cu", "Cu", "Cu", "I", "I", "I"], "positions": [[-1.454, 2.518, 2.0], [-1.454, 5.035, 2.0], [-3.634, 6.294, 2.0], [0.727, 1.259, 2.0], [0.727, 3.776, 2.0], [2.907, 0.0, 2.0], [2.907, 2.518, 2.0], [2.907, 5.035, 2.0], [0.727, 6.294, 2.0], [5.087, 1.259, 2.0], [5.087, 3.776, 2.0], [7.267, 0.0, 2.0], [-0.727, 1.259, 4.056], [-0.727, 3.776, 4.056], [-2.907, 5.035, 4.056], [1.454, 0.0, 4.056], [1.454, 2.518, 4.056], [-0.727, 6.294, 4.056], [3.634, 1.259, 4.056], [3.634, 3.776, 4.056], [1.454, 5.035, 4.056], [5.814, 0.0, 4.056], [5.814, 2.518, 4.056], [3.634, 6.294, 4.056], [0.0, 0.001, 6.104], [0.001, 2.512, 6.101], [-2.179, 3.775, 6.108], [-2.184, 6.288, 6.1], [2.177, 1.256, 6.102], [0.001, 5.035, 6.104], [4.359, -0.004, 6.102], [4.359, 2.515, 6.104], [2.182, 3.775, 6.108], [2.175, 6.292, 6.101], [6.538, 1.259, 6.108], [4.359, 5.036, 6.108], [-3.636, 6.303, 8.167], [0.724, 1.257, 8.191], [-1.442, 2.513, 8.164], [-1.444, 5.038, 8.167], [2.903, -0.006, 8.151], [0.728, 3.773, 8.148], [0.726, 6.29, 8.191], [5.079, 1.244, 8.164], [2.898, 2.503, 8.164], [2.897, 5.043, 8.164], [7.263, 0.0, 8.148], [5.085, 3.773, 8.134], [-2.919, 5.014, 10.165], [1.443, -0.02, 10.218], [-0.735, 1.266, 10.22], [-0.759, 3.769, 10.212], [-0.74, 6.275, 10.217], [1.462, 2.509, 10.219], [1.463, 5.032, 10.22], [5.802, 0.004, 10.22], [3.645, 1.279, 10.219], [3.646, 3.769, 10.162], [3.643, 6.262, 10.212], [5.801, 2.525, 10.162], [-1.429, 7.594, 12.439], [7.291, -0.058, 12.438], [0.664, 3.767, 12.437]], "held_atoms": [0, 1, 2, 3, 4, 5, 6, 7, 8, 9, 10, 11, 12, 13, 14, 15, 16, 17, 18, 19, 20, 21, 22, 23], "kicked_atoms": [60], "direction_of_the_kick": [0, 0, 1], "moves_of_over_0.2_Å_by_the_end_of_the_trial_at_3.092_eV": {"I 60": [-0.01, -0.01, 3.15]}}, "run_times": ["r²SCAN relaxation in VASP (63 atoms): 1,274 s on 32 vCPUs (Intel Xeon).", "single point in VASP (r²SCAN), 8 runs (62 to 63 atoms): 287 to 1,911 s each on 32 vCPUs (AMD EPYC, Intel Xeon).", "single points of a free atom or molecule in VASP, in several spin states (r²SCAN) (1 atoms): 58 s on 16 vCPUs (Intel Xeon).", "a leg of a r²SCAN trajectory in VASP, 7 runs (63 atoms): 1,508 to 5,720 s each on 32 vCPUs (AMD EPYC, Intel Xeon).", "single points in VASP (r²SCAN, r²SCAN+rVV10, PBEsol, RPBE), 2 runs (62 to 63 atoms): 404 to 536 s each on 32 vCPUs (AMD EPYC).", "single points of a free atom or molecule in VASP, in several spin states (r²SCAN, r²SCAN+rVV10, PBEsol, RPBE) (1 atoms): 73 s on 16 vCPUs (AMD EPYC).", "r²SCAN single point in VASP, with Bader's charges by critic2 (63 atoms): 631 s on 32 vCPUs (AMD EPYC)."]}